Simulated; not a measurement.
{"formula": "Nb6MnGa", "space_group": "Pm-3", "property": "phonon-limited electrical resistivity", "method": {"name": "An attempt at harmonic phonons and their coupling to each spin's electrons by linear response in PBEsol, without spin–orbit coupling", "program": "dft", "known_error": "It leaves out magnons and disorder of the spins, and in our tests it gave 0.24 to 0.79 times the measured resistivities of seven magnets that are ordered at 300 K, and Fe's current a polarisation of 21%, against 77% measured in a film (arXiv:2412.20531)."}, "notes": ["It's in PBEsol since we don't run r²SCAN's linear response on magnets.", "The remaining notes are on the crystal's structure and ground state.", "r²SCAN can give a metal moments that are too large, or that the real one lacks, and can choose the wrong order."], "structure": {"cell": {"a": 5.159}, "sites": [["Nb", "6f", 0.2452, 0, 0.5], ["Mn", "1a", 0, 0, 0], ["Ga", "1b", 0.5, 0.5, 0.5]], "relaxed_in": "r²SCAN", "starting_structure": "a calculated one from the Alexandria database"}, "values": {"resistivity_300K_microohm_cm": null}, "ground_state": {"method": "r²SCAN", "program": "dft", "energy_above_hull_meV_per_atom": 0, "magnetic_order": "ferrimagnetic"}, "notes_on_the_results": {"notes": ["No value is given. PBEsol loses its moments, so the response would be of another state than the ground state's. Either state may be the real one."]}, "run_times": {"this_property": ["PBEsol single point, 3 runs (8 atoms): from 11 s (5×5×5 k-mesh, spin-polarised) to 26 s (686 k-points, spin-polarised) on 4 vCPUs (Intel Xeon), summing to 48 s.", "PBEsol relaxation (8 atoms, 250 k-points, 5 steps): 15 s on 4 vCPUs (Intel Xeon).", "Together these used 4.2 vCPU-minutes."]}}